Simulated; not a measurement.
{"material": "amorphous SiO₂/largely crystalline HfO₂ with an oxide layer of 50% Be and 50% C, at 3.6×10¹⁴ cations/cm²", "family": "thinner and thicker dipole layers between amorphous silica and largely crystalline hafnia", "design": {"dopant": "Be", "codopant": "C", "share": 50, "cations": 4}, "added_cations_1e14_per_cm2": {"Be": 1.81, "C": 1.81}, "method": "Learned potentials made this structure. NEP89 quenched the two films, and PET-MAD relaxed them, and then, with every mass set to 25 u, melted the middle of the stack at 5000 K, held it at 3200 K for 4.5 ps, cooled it to 1400 K in 9 ps and then to 100 K, and relaxed it. r²SCAN at 500 eV (PAW, Γ point, dipole correction) then relaxed it for up to 12 steps, towards 0.12 eV/Å. Atoms tagged 0 stayed where the potentials put them, and those tagged 2 moved as one body. The undoped stacks' and crystalline oxides' values were calculated beforehand in the DFT code, with the same PAW files. A threshold shift is the vacuum step of a blank, which is the same stack with a layer of HfO₂, less this stack's. In trials with C alone, at eight cations a cell, no chain of bonds joined the silica to the hafnia in 12 of 16 cells. The shift of such a cell is that of two separate faces with the oxide between them, and not of a bonded gate stack. About half of the carbon was free CO₂. The blank's layer has as many cations as this one. What HSE06 adds to the blank is taken from a blank with eight. No cell was tested for whether bonds still join the silica to the hafnia.", "check_against_measurements": "At this dose the method failed its check. With La, Al and Y, mean shifts from the blank were 0.165 V off, where predicting no shift gives 0.166, though the three came out in the measured order. From the stack with no layer, which wasn't the check's zero, they were 0.05 V off. The measured values were interpolated or scaled from other doses, and the other elements and quantities are unchecked at this one. No measured shift was compared for Be. No measured shift was compared for C.", "limits": "There is no silicon channel, gate metal or fixed charge, and the layer was put at the interface by hand. The potentials have no explicit long-range electrostatics. PET-MAD's energies favour large dipoles more than r²SCAN's do, so it probably exaggerates differences between layers. The slab's free faces can set its gap. The melt's height is fixed by an assumed volume for each oxide, which the added thickness mostly repeats.", "note": "This is one small glass. Its step scatters from glass to glass by 0.6 to 1.2 V, depending on the layer, so only the mean of many is a prediction. A state's shares are as the DFT code divides it among the atoms, and another division would give other shares.", "zero_of_the_shifts": "The blank only adds HfO₂ to HfO₂, which should shift nothing, yet its vacuum step lies 0.21 ± 0.05 V from that of the stack with no layer, for an unknown cause. So the zero of these shifts is unsure by about that much, and those from the blank were mostly more negative than the measured ones. This layer's mean shift is negative from the blank and positive from the stack with no layer, so the calculation doesn't show which way it moves a threshold.", "threshold_shift_of_all_cells_V": {"mean": -0.078, "standard_error": 0.097, "cells": 120, "mean_from_the_stack_with_no_layer": 0.145}, "r2SCAN": {"vacuum_step_hafnia_less_silica_eV": -1.275, "slab_gap_eV": 4.475, "highest_filled_state_shares": {"Si": 0.0, "O": 0.93, "Hf": 0.05, "C": 0.0, "Be": 0.01}, "lowest_empty_state_shares": {"Si": 0.0, "O": 0.4, "Hf": 0.6, "C": 0.0, "Be": 0.0}, "threshold_shift_V": -0.532, "largest_force_left_eV_per_angstrom": 0.095, "dopants": {"Be": {"effective_coordination_number": 2.5, "oxygen_bond_angstrom": 1.527, "share_of_its_oxygens_on_Si": 0.6, "share_of_its_oxygens_on_Hf": 0.4}, "C": {"effective_coordination_number": 2.33, "oxygen_bond_angstrom": 1.216, "share_of_its_oxygens_on_Si": 0.0, "share_of_its_oxygens_on_Hf": 0.4}}, "Si_O_Si_bridges": 46, "oxygens_on_one_Si": 4, "O_O_bonds": 0}, "structure_from_the_learned_potentials": {"cell_angstrom": [10.5, 10.5, 28.0], "elements": "Si O O Si O O Si O O O O O O O O O O O Si Si O Si O O O O Si Si O O Si O O Si Si O Si O Si Si O O O O Si Si O O O O O O O Si Si O O O Si Si Si O O Si O O O Si O O O Si O Hf Hf O Hf O O O Hf O O Hf O O O O O O Hf Hf Hf O O O O Hf O Hf Hf O O Hf Hf O O Hf O Hf Hf O Hf O Hf O Hf O O O O O Hf O O Hf O O O Hf O O O O O O O O O O O Hf O Hf O O C O Be O C Be O O", "tags": "1101100101110010011011110110010001000101000001111001001000110110100010101112221221122122211212112222111212211222211211112211221211212112212211121111111111", "positions_angstrom": [[4.153, 9.838, 11.654], [3.566, 6.805, 9.843], [6.627, 9.704, 5.558], [9.402, 2.117, 12.092], [7.661, 6.306, 12.533], [6.718, 4.893, 7.752], [4.509, 2.993, 8.466], [5.892, 2.916, 9.313], [7.6, 8.615, 7.85], [0.291, 1.238, 12.607], [5.218, 5.917, 11.634], [7.127, 9.949, 10.218], [5.556, 5.339, 5.415], [1.045, 4.351, 6.076], [4.141, 9.85, 10.034], [8.348, 3.036, 8.416], [1.243, 9.675, 5.689], [7.382, 4.794, 10.357], [1.039, 6.033, 11.327], [0.204, 8.68, 6.466], [4.081, 8.272, 12.039], [7.159, 10.273, 11.825], [2.795, 0.119, 12.135], [0.923, 7.345, 10.328], [4.457, 6.346, 7.535], [8.111, 1.094, 12.079], [3.841, 6.79, 11.439], [7.862, 9.688, 6.635], [9.864, 2.401, 6.379], [1.106, 4.646, 10.463], [4.021, 10.445, 8.575], [7.293, 3.114, 5.967], [2.915, 6.08, 5.442], [0.79, 3.131, 10.023], [3.371, 5.82, 8.598], [4.822, 3.277, 6.886], [7.117, 3.914, 8.996], [8.724, 7.429, 14.72], [1.555, 5.878, 6.332], [6.759, 6.097, 11.141], [3.652, 4.265, 9.015], [3.831, 10.454, 5.455], [1.917, 5.953, 7.913], [3.85, 1.557, 8.664], [6.113, 4.17, 6.414], [1.414, 0.667, 11.464], [6.83, 7.338, 10.103], [10.317, 5.893, 12.332], [5.561, 10.475, 12.205], [1.891, 1.73, 6.308], [5.171, 9.845, 7.593], [1.809, 2.006, 10.628], [8.015, 0.734, 7.124], [0.844, 2.901, 6.812], [7.579, 7.677, 13.614], [9.223, 9.119, 5.957], [2.683, 10.059, 7.74], [0.941, 3.118, 8.426], [0.233, 8.675, 9.7], [7.658, 8.596, 9.485], [2.395, 0.167, 6.253], [2.495, 6.161, 12.085], [7.769, 9.003, 12.649], [8.362, 2.306, 6.945], [0.772, 10.006, 10.509], [4.749, 7.971, 5.536], [0.517, 7.113, 6.074], [4.431, 6.442, 5.921], [9.171, 8.446, 9.996], [0.293, 8.938, 8.073], [9.84, 2.612, 10.593], [5.069, 9.499, 5.994], [0.003, 2.542, 16.609], [6.158, 2.182, 18.417], [8.948, 3.891, 17.225], [3.668, 9.116, 20.765], [4.786, 7.367, 21.054], [6.151, 0.364, 22.527], [2.477, 5.706, 16.882], [3.667, 5.621, 20.766], [4.784, 0.366, 21.052], [0.132, 8.504, 16.721], [7.578, 7.617, 17.995], [7.449, 9.11, 22.155], [3.668, 2.118, 20.764], [10.188, 7.26, 18.937], [8.919, 5.613, 20.766], [6.195, 2.11, 20.568], [8.594, 0.36, 22.577], [10.254, 5.497, 16.858], [9.145, 7.207, 16.648], [2.201, 9.114, 22.159], [1.086, 5.622, 18.421], [3.344, 3.868, 22.578], [9.114, 3.461, 12.941], [4.981, 3.857, 18.886], [8.593, 3.858, 22.576], [4.783, 3.869, 21.052], [8.598, 7.362, 22.583], [7.446, 2.109, 22.153], [3.888, 0.088, 16.642], [7.773, 2.074, 16.847], [2.915, 0.497, 14.985], [2.198, 2.116, 22.154], [3.607, 7.309, 17.337], [0.902, 3.867, 22.528], [8.92, 9.11, 20.765], [0.946, 8.946, 18.438], [8.751, 0.109, 16.264], [10.038, 7.362, 21.057], [10.034, 3.861, 21.053], [0.949, 9.105, 20.575], [7.449, 5.611, 22.155], [0.088, 0.332, 18.896], [6.406, 9.184, 18.454], [3.35, 7.369, 22.585], [0.899, 2.152, 18.458], [7.475, 3.848, 18.637], [4.826, 2.125, 16.909], [5.113, 0.359, 18.9], [6.197, 9.108, 20.571], [6.156, 7.362, 22.528], [3.67, 3.973, 17.116], [2.216, 3.793, 18.518], [6.152, 3.865, 22.526], [2.198, 5.617, 22.158], [2.201, 7.265, 18.816], [0.945, 2.11, 20.57], [2.26, 1.408, 17.221], [1.623, 1.896, 15.35], [6.196, 5.612, 20.57], [5.798, 9.6, 16.582], [0.946, 5.61, 20.572], [10.157, 3.841, 18.899], [2.835, 9.385, 17.809], [3.344, 0.368, 22.577], [8.918, 2.109, 20.762], [4.958, 5.634, 17.017], [0.907, 7.361, 22.533], [0.903, 0.366, 22.528], [7.774, 5.45, 16.757], [6.469, 5.67, 18.316], [5.108, 7.504, 18.818], [10.034, 0.361, 21.053], [3.909, 8.411, 15.723], [2.752, 3.394, 15.389], [5.72, 3.285, 14.071], [6.174, 7.817, 14.344], [5.394, 8.54, 15.373], [6.332, 3.915, 14.832], [8.146, 0.797, 17.031], [9.218, 4.967, 12.662], [7.667, 0.406, 18.235], [5.107, 2.656, 13.321]]}, "structure_after_r2SCAN": {"cell_angstrom": [10.5, 10.5, 28.0], "elements": "Si O O Si O O Si O O O O O O O O O O O Si Si O Si O O O O Si Si O O Si O O Si Si O Si O Si Si O O O O Si Si O O O O O O O Si Si O O O Si Si Si O O Si O O O Si O O O Si O Hf Hf O Hf O O O Hf O O Hf O O O O O O Hf Hf Hf O O O O Hf O Hf Hf O O Hf Hf O O Hf O Hf Hf O Hf O Hf O Hf O O O O O Hf O O Hf O O O Hf O O O O O O O O O O O Hf O Hf O O C O Be O C Be O O", "tags": "1101100101110010011011110110010001000101000001111001001000110110100010101112221221122122211212112222111212211222211211112211221211212112212211121111111111", "positions_angstrom": [[4.154, 9.812, 11.608], [3.547, 6.813, 9.835], [6.627, 9.704, 5.558], [9.357, 2.147, 12.091], [7.687, 6.242, 12.373], [6.718, 4.893, 7.752], [4.509, 2.993, 8.466], [5.891, 2.921, 9.314], [7.6, 8.615, 7.85], [0.301, 1.259, 12.636], [5.19, 5.864, 11.567], [7.156, 9.958, 10.19], [5.556, 5.339, 5.415], [1.045, 4.351, 6.076], [4.194, 9.802, 9.999], [8.348, 3.036, 8.416], [1.243, 9.675, 5.689], [7.4, 4.788, 10.324], [1.028, 6.023, 11.331], [0.204, 8.68, 6.466], [4.074, 8.254, 12.012], [7.15, 10.268, 11.797], [2.772, 0.079, 11.996], [0.93, 7.343, 10.334], [4.457, 6.346, 7.535], [8.113, 1.077, 12.079], [3.826, 6.769, 11.427], [7.862, 9.688, 6.635], [9.864, 2.401, 6.379], [1.1, 4.639, 10.456], [4.021, 10.445, 8.575], [7.293, 3.114, 5.967], [2.915, 6.08, 5.442], [0.774, 3.132, 10.017], [3.371, 5.82, 8.598], [4.822, 3.277, 6.886], [7.117, 3.914, 8.996], [8.588, 7.244, 14.524], [1.555, 5.878, 6.332], [6.714, 6.073, 11.052], [3.652, 4.265, 9.015], [3.831, 10.454, 5.455], [1.917, 5.953, 7.913], [3.85, 1.557, 8.664], [6.113, 4.17, 6.414], [1.38, 0.641, 11.408], [6.747, 7.346, 10.059], [10.302, 5.874, 12.315], [5.549, 10.474, 12.178], [1.891, 1.73, 6.308], [5.171, 9.845, 7.593], [1.768, 1.982, 10.597], [8.015, 0.734, 7.124], [0.844, 2.901, 6.812], [7.499, 7.592, 13.435], [9.223, 9.119, 5.957], [2.683, 10.059, 7.74], [0.941, 3.118, 8.426], [0.194, 8.639, 9.694], [7.637, 8.577, 9.473], [2.395, 0.167, 6.253], [2.49, 6.136, 12.081], [7.746, 8.974, 12.577], [8.362, 2.306, 6.945], [0.646, 10.003, 10.509], [4.749, 7.971, 5.536], [0.517, 7.113, 6.074], [4.431, 6.442, 5.921], [9.142, 8.335, 9.97], [0.293, 8.938, 8.073], [9.827, 2.603, 10.597], [5.069, 9.499, 5.994], [-0.334, 2.135, 16.11], [5.821, 1.783, 17.927], [8.62, 3.493, 16.726], [3.32, 8.706, 20.276], [4.438, 6.957, 20.565], [5.803, -0.046, 22.037], [2.154, 5.286, 16.387], [3.319, 5.211, 20.276], [4.436, -0.044, 20.562], [-0.095, 8.13, 16.289], [7.238, 7.22, 17.624], [7.101, 8.7, 21.666], [3.32, 1.708, 20.274], [9.856, 6.864, 18.444], [8.571, 5.203, 20.277], [5.847, 1.7, 20.079], [8.246, -0.05, 22.087], [9.952, 5.078, 16.412], [8.904, 6.829, 16.42], [1.853, 8.704, 21.669], [0.798, 5.18, 17.941], [2.996, 3.458, 22.089], [9.047, 3.494, 12.916], [4.634, 3.45, 18.393], [8.245, 3.449, 22.086], [4.435, 3.459, 20.562], [8.25, 6.952, 22.093], [7.098, 1.699, 21.663], [3.551, -0.269, 16.186], [7.433, 1.661, 16.353], [2.559, 0.086, 14.548], [1.85, 1.706, 21.664], [3.276, 6.896, 16.821], [0.554, 3.457, 22.038], [8.572, 8.7, 20.276], [0.698, 8.569, 17.977], [8.365, -0.337, 15.79], [9.69, 6.952, 20.568], [9.686, 3.451, 20.563], [0.601, 8.695, 20.085], [7.101, 5.201, 21.666], [-0.246, -0.079, 18.418], [6.047, 8.791, 17.99], [3.002, 6.959, 22.095], [0.552, 1.733, 17.96], [7.13, 3.448, 18.123], [4.502, 1.724, 16.416], [4.757, -0.03, 18.426], [5.849, 8.698, 20.081], [5.808, 6.952, 22.039], [3.34, 3.563, 16.605], [1.882, 3.373, 18.013], [5.804, 3.455, 22.037], [1.85, 5.207, 21.668], [1.888, 6.839, 18.332], [0.597, 1.7, 20.081], [1.927, 0.995, 16.77], [1.262, 1.503, 14.837], [5.848, 5.202, 20.08], [5.468, 9.256, 16.136], [0.598, 5.2, 20.083], [9.806, 3.42, 18.412], [2.569, 8.959, 17.343], [2.996, -0.042, 22.087], [8.57, 1.699, 20.273], [4.638, 5.212, 16.51], [0.559, 6.951, 22.044], [0.555, -0.044, 22.038], [7.466, 5.091, 16.289], [6.122, 5.273, 17.824], [4.76, 7.09, 18.317], [9.686, -0.049, 20.563], [3.632, 7.991, 15.225], [2.415, 2.982, 14.884], [4.817, 3.244, 13.067], [6.021, 7.595, 13.985], [5.107, 8.221, 14.953], [5.455, 3.676, 13.938], [7.786, 0.382, 16.553], [9.117, 5.037, 12.615], [7.317, 0.01, 17.769], [4.191, 2.81, 12.192]]}, "run_times": ["melt and quench of 2 cells with the learned potential PET-MAD, 64 runs (154 atoms): 2,190 to 4,213 s each on 4 vCPUs (AMD EPYC, Intel Xeon).", "r²SCAN relaxation, 121 runs (154 atoms): 111 to 4,008 s each on 16 vCPUs (AMD EPYC, Intel Xeon).", "HSE06 single point, 4 runs (154 atoms): 328 to 388 s each on 16 vCPUs (AMD EPYC)."]}